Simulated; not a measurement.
{"formula": "ScHf2Zr", "space_group": "Imm2", "property": "Bader charges", "method": {"name": "r²SCAN, with Bader's analysis of the density", "program": "our DFT code", "known_error": "In our tests on over 100 crystals, our DFT code's and VASP's mean charges of an element differed by 0.01 e in the median, and by about 0.3 e at most, in perchlorates, where our DFT code's match a calculation with all the electrons."}, "notes": ["A Bader charge is not an oxidation state: in a salt it's usually smaller, and in an alloy it also counts how the atoms share the space.", "Our own script averages the atoms' charges, and gives any maximum of the density on a bond between two like atoms of a non-metal or metalloid to those atoms.", "Electrons between the atoms, as in an electride, count as an atom's unless the density has a maximum there.", "The values leave out spin–orbit coupling."], "structure": {"cell": {"a": 3.231, "b": 10.14, "c": 5.607}, "sites": [["Sc", "2a", 0, 0, 0], ["Hf", "4d", 0, 0.2506, 0.3294], ["Zr", "2b", 0, 0.5, 0.9953]], "relaxed_in": "r²SCAN", "starting_structure": "a calculated one from the Alexandria database"}, "values": {"mean_charges_e": {"Sc": 1.17, "Hf": -0.54, "Zr": -0.1}, "mean_basin_volumes_Å3": {"Sc": 13.4, "Hf": 27.1, "Zr": 24.3}}, "ground_state": {"method": "r²SCAN", "program": "our DFT code", "energy_above_hull_meV_per_atom": 17, "magnetic_order": "none"}, "run_times": {"this_property": ["Our DFT code, r²SCAN single point with Bader charges (4 atoms, 2,304 k-points): 46 s on 4 vCPUs (AMD EPYC)."]}}